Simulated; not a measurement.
{"film": "amorphous InGaZnO₄", "defect": "an oxygen vacancy", "method": "Plane-wave PAW DFT in VASP 6.6.1, with the potentials In_d, Ga_d_GW, Zn, O and H, at 450 eV, in a periodic amorphous cell of about 72 metal atoms, made self-consistent at the one k-point (¼, ¼, ¼). Each run begins with a rough one in PBEsol, which in a charged cell gives a BRMIX warning, as it starts from neutral atoms. Every run is a single point at a structure that r²SCAN relaxed in our DFT code, in a cell that a learned potential had quenched. A defect's structure is a minimum from a search about one site. It needn't be the lowest there, nor its charge the stable one. The cell has one defect for about 100 O, and a uniform background cancels any charge. Its O are matched to the perfect film's by the least movement, which also names any vacant site, and a distance from the defect is from the nearest of that site and its H. r²SCAN and LAK are meta-GGAs, and HSE06 is a screened hybrid. A quadrupole coupling, as NMR sees it, is C_Q = eQV_zz/h, where V_zz is the largest principal value in size of the electric field gradient at the nucleus, with the atoms at rest and no spin. η is that tensor's asymmetry, from 0 to 1, and near 1 the sign of C_Q means little. Q is 2.85783 for ²H, −25.58 for ¹⁷O, 772 for ¹¹⁵In, 107 for ⁷¹Ga and 122 for ⁶⁷Zn, in mb (Pyykkö, Mol. Phys. 116, 1328, 2018), the last good to 8%. The cores are frozen, so their polarisation is left out. The atoms described are any H, any hydroxyl's O, the nearest metal to any H on metal and, where electrons are trapped, the nearby metal or pair of metals whose spheres gain most s electrons in r²SCAN. Beside an H, those must also match the metals that hold the electrons in our DFT code. If that leaves no O or no metal, the most changed one is added, which is that within 4 Å whose 1s level the defect moves most, up or down. In, Ga and Zn count as bonded to O within 2.65, 2.35 and 2.5 Å, and to H within 2.45, 2.2 and 2.25, and H to O within 1.3.", "film's_making": "The film is modelled by 8 cubic, periodic and stoichiometric cells of 168 atoms, with no surface and no hydrogen of their own. A learned potential cooled each from a melt, at 10 K/ps from 1,900 to 700 K, at no pressure. r²SCAN relaxed the cells to zero pressure, though a cube keeps a shear stress of about 1 GPa, and aged them: it put a vacancy (neutral, and +2) or a proton at each O, or a hydride beside each metal atom, relaxed, undid that and relaxed again, and kept any form that was over 0.04 eV lower with no O–O or metal–metal bond. A wider search can still find lower ones. A sputtered or ALD film isn't made so, and its structure may differ.", "known_errors": "Against PySCF's r²SCAN with all electrons in 11 small molecules, the gradients at In, Ga and Zn were on average 10 to 12% too small with the usual potentials, and 2 to 4% with semicore ones, which free the next s and p shells. With either they were about 4% too small at O, and 3% too large at H. In four cells of amorphous InGaZnO₄, semicore potentials raised In's by 10%, Ga's by 9% and Zn's by 4%. No value here is corrected for that. In five defects' cells with the usual potentials, a cutoff of 600 eV or four k-points moved an element's in r²SCAN by under 1% on average. No larger cell was tried, and no second code has repeated a film.", "lab_check": "Against seven measured couplings of Zn, Ga and O in crystalline oxides and hydroxides, r²SCAN's median miss was 20%, which misses our bar of 15%, LAK's 20% and HSE06's 18%. r²SCAN's were 20 to 26% too small at three Ga, 43% at the one Zn, and up to 17% too large at three O. With semicore potentials, which we tried afterwards, its median miss was 18%. We found none at In or H, or in a film.", "series": "Quadrupole couplings: oxygen vacancies in amorphous InGaZnO₄", "cell": {"name": "cell 3, site 110", "atoms_with_no_defect": "In24 Ga24 Zn24 O96", "side_Å": 12.92, "film's_density_g/cm³": 5.84}, "charge": "0", "metals_about_the_vacant_site_in_the_perfect_film": "In2Zn", "atoms_within_4_Å_of_the_defect_or_described_below,_by_their_numbers_in_this_cell,_xyz_in_Å": "the vacant site: 0.00 0.00 0.00; In 4: -0.74 -1.24 -0.96; In 6: -0.87 -0.37 1.72; Zn 62: 1.38 1.91 -1.02; O 166: -0.31 2.27 -1.79; O 103: 1.27 2.68 0.65; O 142: -1.29 -2.59 1.00; O 77: -0.09 -0.67 -3.05; O 105: -0.19 1.42 2.86; O 87: 2.36 0.03 2.28; O 120: -1.86 2.60 0.90; Ga 47: -0.23 2.88 1.74; O 157: -2.89 0.10 2.00; O 84: -0.11 -3.21 -1.46; Ga 37: -1.75 3.09 -0.85; O 154: -2.45 -1.68 -2.16; O 148: -0.20 -1.37 3.44; O 117: 2.35 -2.97 -0.29; O 127: 2.81 1.45 -2.13; In 10: -0.89 1.35 -3.52; In 18: 0.39 -3.84 0.54", "nuclei": [{"nucleus": "¹⁷O of atom 142", "is": "the most changed O within 4 Å", "neighbours_(and_how_many_O_each_metal_has)": "Ga at 1.85 Å (4 O), In at 2.15 Å (6 O), In at 2.37 Å (4 O), In at 2.44 Å (4 O)", "from_the_defect_Å": 3.06, "in_the_perfect_film": "Ga at 1.90 Å (4 O), In at 2.24 Å (5 O), In at 2.25 Å (6 O), In at 2.37 Å (5 O)", "moved_from_there_Å": 0.24, "in_the_perfect_film_in_r²SCAN": {"C_Q_MHz": 2.66, "η": 0.92}, "C_Q_MHz": {"r²SCAN": 3.69, "LAK": 3.48, "HSE06": 3.88}, "η": {"r²SCAN": 0.72, "LAK": 0.76, "HSE06": 0.71}}, {"nucleus": "¹¹⁵In of atom 4", "is": "a metal with a share of the trapped electrons", "neighbours": "O at 2.12, 2.14, 2.27 and 2.44 Å; nearest metal In at 2.81 Å", "from_the_defect_Å": 1.73, "in_the_perfect_film": "O at 2.03, 2.05, 2.08, 2.20 and 2.24 Å; nearest metal In at 3.07 Å", "moved_from_there_Å": 0.29, "s_electrons_gained_in_r²SCAN": 0.14, "in_the_perfect_film_in_r²SCAN": {"C_Q_MHz": -280, "η": 0.61}, "C_Q_MHz": {"r²SCAN": -357, "LAK": -365, "HSE06": -380}, "η": {"r²SCAN": 0.31, "LAK": 0.29, "HSE06": 0.3}}, {"nucleus": "¹¹⁵In of atom 6", "is": "a metal with a share of the trapped electrons", "neighbours": "O at 2.09, 2.10, 2.23 and 2.37 Å; nearest metal In at 2.81 Å", "from_the_defect_Å": 1.96, "in_the_perfect_film": "O at 2.07, 2.07, 2.08, 2.19 and 2.37 Å; nearest metal In at 3.21 Å", "moved_from_there_Å": 0.17, "s_electrons_gained_in_r²SCAN": 0.07, "in_the_perfect_film_in_r²SCAN": {"C_Q_MHz": 156, "η": 0.79}, "C_Q_MHz": {"r²SCAN": 159, "LAK": -165, "HSE06": 171}, "η": {"r²SCAN": 0.95, "LAK": 0.99, "HSE06": 0.97}}], "other_atoms_within_4_Å": {"columns": "the atom (and its neighbours), its distance from the defect in Å, C_Q in MHz in the perfect film in r²SCAN, the same here in r²SCAN, LAK and HSE06, and η here in r²SCAN", "rows": ["Zn 62 (3 O, was 4 O) 2.56 13.2 51.5 52.3 52.3 0.33", "O 166 (In2GaZn) 2.91 -2.24 2.96 2.70 3.09 0.37", "O 103 (InGaZn) 3.03 5.06 5.11 4.72 5.33 0.36", "O 77 (In3Zn) 3.13 -1.61 -1.61 -1.54 -1.64 0.42", "O 105 (In2GaZn) 3.20 -2.04 -1.80 -1.77 -1.84 0.84", "O 87 (In2Ga) 3.28 4.42 4.25 4.04 4.29 0.48", "O 120 (InGa2) 3.32 5.84 5.54 5.16 5.78 0.14", "Ga 47 (4 O) 3.37 11.0 -13.8 -13.7 -14.3 0.80", "O 157 (In2Ga) 3.51 3.69 3.55 3.31 3.71 0.31", "O 84 (In2Ga) 3.53 5.41 5.51 5.11 5.77 0.77", "Ga 37 (4 O) 3.65 21.0 20.7 20.7 21.6 0.79", "O 154 (In2Ga) 3.67 6.27 5.92 5.50 6.14 0.39", "O 148 (In2Zn) 3.71 5.02 5.01 4.62 5.25 0.39", "O 117 (In2Ga) 3.80 3.33 3.33 2.95 3.58 0.66", "O 127 (GaZn2) 3.81 5.16 4.41 4.07 4.55 0.09", "In 10 (5 O) 3.88 233 -188 -186 -199 0.96", "In 18 (6 O) 3.90 -208 176 175 185 0.83"]}, "run_times": ["r²SCAN ground state, with core levels and field gradients, in VASP, 2 runs (167 to 168 atoms): 440 to 738 s each on 16 vCPUs (AMD EPYC).", "LAK ground state, with core levels and field gradients, in VASP (167 atoms): 771 s on 16 vCPUs (AMD EPYC).", "HSE06 ground state, with core levels and field gradients, in VASP (167 atoms): 1,985 s on 16 vCPUs (Intel Xeon)."]}